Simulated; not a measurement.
{"formula": "Y2Ir5SnSi2", "space_group": "P4/mbm", "property": "electric field gradients and quadrupole couplings", "method": {"name": "r²SCAN", "program": "dft", "known_error": "These runs use's own PAW data, which differ from the ground state's."}, "notes": ["The gradients are for atoms at rest. Vzz is the tensor's principal value of largest size. A coupling is the size of eQVzz/h, for the isotope's tabulated quadrupole moment Q (Stone, IAEA, INDC(NDS)-0833, 2021). A site's number counts its element's sites in the structure's order.", "Spin–orbit coupling is left out, which can move the gradients at and beside Ir and Sn. In our tests it moved some heavy elements' by next to nothing, and Bi's in Bi₂Se₃ by over half."], "caution": "Some of these results are doubtful; see the notes after them.", "values": {"sites": {"Y": {"Vzz_1e21_V_per_m2": 4.45, "asymmetry": 0.16}, "Ir1": {"Vzz_1e21_V_per_m2": 11.8, "asymmetry": 0.84, "Vzz_axis": "along c", "isotope": "191Ir", "quadrupole_coupling_size_MHz": 233, "highest_NQR_line_MHz": 130}, "Ir2": {"Vzz_1e21_V_per_m2": -13.2, "asymmetry": 0.72, "Vzz_axis": "at right angles to c", "isotope": "191Ir", "quadrupole_coupling_size_MHz": 261, "highest_NQR_line_MHz": 141}, "Sn": {"Vzz_1e21_V_per_m2": 3.13, "asymmetry": 0.0}, "Si": {"Vzz_1e21_V_per_m2": -1.69, "asymmetry": 0.41}}}, "structure": {"cell": {"a": 9.685, "c": 3.572}, "sites": [["Y", "4g", 0.1763, 0.6763, 0], ["Ir", "2c", 0, 0.5, 0.5], ["Ir", "8j", 0.069, 0.2169, 0.5], ["Sn", "2a", 0, 0, 0], ["Si", "4g", 0.3785, 0.8785, 0]], "relaxed_in": "r²SCAN", "starting_structure": "a calculated one from the Alexandria database"}, "ground_state": {"method": "r²SCAN", "program": "dft", "energy_above_hull_meV_per_atom": 66, "magnetic_order": "none"}, "notes_on_the_results": {"notes": ["At Ir2, a coarser mesh of k-points changes the gradient by 6%.", "By Löwdin's projections in the DFT code, Ir1's d orbitals hold 8.09 electrons, and dxy + dx²−y² − (dxz + dyz)/2 − dz² is −0.06, with z along the axis of Vzz; Ir2's d orbitals hold 8.11 electrons, and dxy + dx²−y² − (dxz + dyz)/2 − dz² is −0.10, with z along the axis of Vzz. These counts move charge from anions to cations, so they compare only between sites with like neighbours, and to about 0.03 electron. A positive imbalance makes Vzz more positive, but uneven p orbitals, which aren't counted, often outweigh it.", "The gradient at Ir1 and Ir2 is less sure than the known error says.", "At Y, Sn and Si, a coarser mesh of k-points may change the gradient by up to a quarter, or by 0.04 × 10²¹ V/m² where it is small.", "Where the asymmetry is near 1, Vzz's sign and axis say little."]}, "run_times": {"this_property": ["r²SCAN single point with electric field gradients (20 atoms, 550 k-points): 2.9 min on 4 vCPUs (Intel Xeon).", "r²SCAN single point with electric field gradients on a coarser k-mesh as a check (20 atoms, 252 k-points): 29 s on 4 vCPUs (Intel Xeon).", "r²SCAN single point (20 atoms, 252 k-points): 50 s on 16 vCPUs (Intel Xeon).", "Together these used 27 vCPU-minutes."]}}